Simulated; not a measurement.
{"formula": "PdAu2Ga8", "space_group": "C2/m", "property": "optical response and colour of a metal", "method": {"name": "r²SCAN", "program": "dft", "known_error": "In our tests on 21 metals, its reflectance near 633 nm missed the measured one by 4 percentage points in the median, but by 19 to 28 in copper, TiN and AuAl₂, and in an earlier test by 38 in VN."}, "notes": ["The spectrum is that of independent particles, without local fields or spin–orbit coupling. The free electrons' damping isn't calculated, but taken as 0.1 eV. The transitions between bands are smeared by 0.1 eV, and their lifetimes, which would smooth peaks and dips, are left out.", "A reflectance is a flat surface's at normal incidence, and the colour is that of its mirror reflection in daylight. They and ε are means over polarisations. The film is free-standing and has that mean ε, and the sunlight is AM1.5G. The sphere is far smaller than the wavelength, and a value for a range is a mean over photon energy.", "The lowest plasmon is taken as the first energy at which ε₁ rises through zero with an ε₂ under 2, or under 5 if that zero is sharp. The strongest peak of energy loss can lie far higher. Over 8 eV ε₁ often grazes zero, so the plasmon can be many eV wide, and another zero could have counted. Its energy hasn't been tested against measurement."], "structure": {"cell": {"a": 19.138, "b": 3.887, "c": 5.408, "beta": 104.1}, "sites": [["Pd", "2a", 0, 0, 0], ["Au", "4i", 0.3271, 0, 0.3224], ["Ga", "4i", 0.0981, 0, 0.4089], ["Ga", "4i", 0.1378, 0, 0.9709], ["Ga", "4i", 0.2774, 0, 0.7397], ["Ga", "4i", 0.4708, 0, 0.2648]], "relaxed_in": "r²SCAN", "starting_structure": "a calculated one from the Alexandria database"}, "values": {"unscreened_plasma_energy_of_free_electrons_eV": 6.83, "least_unscreened_plasma_energy_over_polarisations_eV": 6.12, "polarisation_of_plasmon_and_onset": "in the direction in which the crystal conducts best", "lowest_plasmon_eV": 14.11, "interband_onset_eV": null, "reflectance_percent": {"450 nm": 72, "550 nm": 74, "633 nm": 78, "650 nm": 78}, "permittivity_at_633_nm": {"ε1": -24, "ε2": 24}, "interband_ε2": {"0.5 eV": 121, "0.75 eV": 79, "1 eV": 63, "1.25 eV": 45, "1.5 eV": 38, "2 eV": 23, "3 eV": 12, "5 eV": 4.3}, "plasmonic_quality_−ε1/ε2_at_633_nm": 0.99, "colour_CIELAB": {"L*": 89, "a*": 2, "b*": 2, "C*": 3}, "sunlight_absorbed_by_an_opaque_piece_percent": 22, "daylight_through_a_10_nm_film_percent": 16, "width_of_hyperbolic_range_eV": 0.0, "absorption_of_a_small_sphere_in_water_um2_per_um3": {"400 to 700 nm": 9.7, "700 to 1350 nm": 2.2}, "mean_interband_ε2_from_800_to_2500_nm": 64}, "ground_state": {"method": "r²SCAN", "program": "dft", "energy_above_hull_meV_per_atom": 93, "magnetic_order": "none"}, "notes_on_the_results": {"notes": ["The free electrons' plasma energy is 6.83 eV (7.2 along b, 7.1 at 43° from a and 6.1 at 29° from c). The plasmon is given for light polarised in the direction in which the crystal conducts best. With the transitions between bands, the lowest plasmon lies at 14.11 eV, where that polarisation's ε₁ rises through zero and ε₂, with the free electrons' part, is 0.79.", "For light polarised in the direction in which the crystal conducts best, the ε₂ of the transitions between bands is already over 1 at 0.3 eV, the lowest energy that is looked at, so no onset is given. A clear window, in which it stays under 1 just above the plasmon, is looked for only where the plasmon lies under 5 eV.", "At 633 nm, depending on the polarisation, the reflectance runs from 74 to 80%, a contrast of 6 points.", "The absorption of a small sphere of it in water has no strong, clear peak between 0.5 and 5 eV, but rises to 115 μm² per μm³ by 5 eV. The sphere's plasmon needs ε₁ near −3.5 and a small ε₂."]}, "run_times": {"this_property": ["r²SCAN single point with independent-particle optics (11 atoms, 336 k-points, 168-point k-mesh for the optics, 146 bands, k·p interpolation between the k-points): 78 s on 16 vCPUs (Intel Xeon)."]}}